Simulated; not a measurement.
{"formula": "C24H42As2Cl2Pd", "space_group": "P-1", "property": "orbital make-up of the electronic states", "method": {"name": "r²SCAN+rVV10, with Löwdin's projections of the states", "program": "our DFT code", "known_error": "In our tests on 61 crystals, our DFT code and VASP agreed within 0.05 eV on a centre and 1 point on a share nine times in ten, but another choice of orbitals often changes a share by 10 to 60% of itself, and typically moves a centre by 0.1 eV, or by 0.3 for an early metal's d and 0.7 for a metal's p."}, "notes": ["Our DFT code projects the states on free atoms' orbitals, made orthogonal by Löwdin's method, and our own script averages over energy, so counts and shares are approximate.", "A shell's centre is the mean energy of the middle 80% of its filled states, over all its element's atoms, and its marks are the means around their 10% and 90% points. Its count includes its share of the bonds, so a formally empty shell has one too.", "Energies are from the valence-band top, and states are counted down to −12 eV, or −17 for C 2p, As 4s, As 4p and Cl 3p. A shell may have gaps between its marks, so its centre is a mean and needn't be a level. Weight in a distant band can pull a mark far out, and the centre too.", "The shares of the highest filled and the lowest empty state are means over any states that are degenerate with them. Those within 0.3 eV can differ, since a flatter band nearby can outweigh that state.", "The rest of the states lies in shells that aren't named, such as most elements' outer s, or in no orbital, as between the atoms. Most metals' empty p shells aren't projected on, so their neighbours' counts and shares take in part of that weight.", "The remaining notes are on the crystal's structure and ground state.", "In a crystal of molecules, the gap in r²SCAN+rVV10 was typically 35 to 45% narrower than by G₀W₀ in our tests."], "structure": {"cell": {"a": 7.835, "b": 9.197, "c": 9.991, "alpha": 69.11, "beta": 82.23, "gamma": 76.94}, "sites": [["Pd", "1a", 0, 0, 0], ["C", "2i", 0.0785, 0.1358, 0.2725], ["C", "2i", 0.0974, 0.6665, 0.3369], ["C", "2i", 0.2068, 0.5557, -0.0046], ["C", "2i", 0.2187, 0.5303, 0.4314], ["C", "2i", 0.2313, 0.0115, 0.3395], ["C", "2i", 0.2768, 0.5531, 0.558], ["C", "2i", 0.2683, 0.393, 0.4064], ["C", "2i", 0.2745, 0.9853, 0.472], ["C", "2i", 0.3356, 0.6638, 0.9611], ["C", "2i", 0.3396, 0.9215, 0.2491], ["C", "2i", 0.3935, 0.7343, 0.8266], ["C", "2i", 0.394, 0.6907, 0.085], ["As", "2i", 0.2047, 0.8172, 0.1707], ["H", "2i", -0.0186, 0.0855, 0.2423], ["H", "2i", 0.0074, 0.6283, 0.288], ["H", "2i", 0.0172, 0.7406, 0.3956], ["H", "2i", 0.0122, 0.1978, 0.3455], ["H", "2i", 0.0835, 0.6041, 0.0443], ["H", "2i", 0.1213, 0.221, 0.1721], ["H", "2i", 0.1625, 0.5808, 0.6273], ["H", "2i", 0.1765, 0.5382, 0.8994], ["H", "2i", 0.1994, 0.0521, 0.5378], ["H", "2i", 0.2237, 0.3752, 0.3163], ["H", "2i", 0.2592, 0.4397, 0.0719], ["H", "2i", 0.3635, 0.4475, 0.6218], ["H", "2i", 0.3529, 0.2931, 0.4773], ["H", "2i", 0.344, 0.6535, 0.525], ["H", "2i", 0.3492, 0.7136, 0.738], ["H", "2i", 0.3886, 0.8985, 0.518], ["H", "2i", 0.3951, 1.0006, 0.151], ["H", "2i", 0.4479, 0.8329, 0.3058], ["H", "2i", 0.4349, 0.579, 0.1716], ["H", "2i", 0.4844, 0.8149, 0.8007], ["H", "2i", 0.5005, 0.7572, 0.0537], ["Cl", "2i", 0.2232, 0.139, 0.8922]], "relaxed_in": "r²SCAN+rVV10", "starting_structure": "a measured one from the Crystallography Open Database"}, "values": {"filled_shells": {"Pd 4d": {"electrons_per_atom": 9.0, "centre_eV": -1.61, "lower_mark_eV": -3.9, "upper_mark_eV": -0.1}, "C 2p": {"electrons_per_atom": 3.3, "centre_eV": null, "lower_mark_eV": null, "upper_mark_eV": -1.3}, "As 4s": {"electrons_per_atom": 1.4, "centre_eV": -10.62, "lower_mark_eV": -14.8, "upper_mark_eV": -4.3}, "As 4p": {"electrons_per_atom": 2.8, "centre_eV": null, "lower_mark_eV": null, "upper_mark_eV": -0.3}, "H 1s": {"electrons_per_atom": 0.6, "centre_eV": -4.96, "lower_mark_eV": -7.7, "upper_mark_eV": -2.9}, "Cl 3p": {"electrons_per_atom": 5.5, "centre_eV": -1.86, "lower_mark_eV": -3.8, "upper_mark_eV": -0.2}}, "shares_within_0.3_eV_of_the_valence_band_top_percent": {"Pd 4d": 35, "C 2p": 26, "Cl 3p": 24, "As 4p": 10, "H 1s": 2, "As 4s": 1, "the rest": 3}, "shares_within_0.3_eV_of_the_conduction_band_bottom_percent": {"Pd 4d": 33, "Cl 3p": 23, "As 4p": 14, "C 2p": 12, "As 4s": 9, "H 1s": 2, "the rest": 6}, "shares_of_the_highest_filled_state_percent": {"Pd 4d": 47, "Cl 3p": 43, "C 2p": 8, "As 4p": 1, "the rest": 1}, "shares_of_the_lowest_empty_state_percent": {"Pd 4d": 34, "Cl 3p": 23, "As 4p": 13, "C 2p": 12, "As 4s": 9, "H 1s": 3, "the rest": 7}}, "ground_state": {"method": "r²SCAN+rVV10", "program": "our DFT code", "energy_above_hull_meV_per_atom": 130, "magnetic_order": "none"}, "notes_on_the_results": {"notes": ["Part of C 2p lies far down, among the s bands, which pull its lower mark down to −9.8 eV, and can pull its centre too, which comes out at −4.79 eV, so neither is given as a value.", "Part of As 4p lies far down, among the s bands, which pull its lower mark down to −10.4 eV, and can pull its centre too, which comes out at −3.60 eV, so neither is given as a value."]}, "run_times": {"this_property": ["Our DFT code, r²SCAN+rVV10 single point with density of states (71 atoms, 36 k-points, 336-point k-mesh for the density of states): 2.3 min on 16 vCPUs (AMD EPYC)."]}}